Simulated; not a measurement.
{"molecule": "Mo(C2H4)(CO)3", "what": "The cross section and rate for the ionisation of tricarbonyl(ethylene)molybdenum by electrons, with its polarisability, in the gas", "formula": "C5H4MoO3", "ligands": {"C2H4": "ethylene", "CO": "carbonyl"}, "about": "Each species is calculated as one molecule in vacuum, in its lowest form found. Molecules are chosen to fill series, and some have never been made.", "series": ["The ions of M(C2H4)(CO)3, in the gas", "The ions of Mo(CO)3L (L neutral), in the gas", "The ions of Mo(C2H4)(CO)ₙ, in the gas"], "method": {"structure": "The lowest form found of the neutral, a singlet, from starts that the learned potential OrbMol-v2 proposed. It was relaxed in ωB97X-D3(BJ), in PySCF.", "cross_section": "The binary-encounter-Bethe (BEB) model of Kim and Rudd (Phys. Rev. A 50, 3954), a formula with no fitted constant, on the binding and kinetic energies of Hartree–Fock orbitals from PySCF 2.15.1. Those are in def2-TZVP. The level with the largest share (90%) of the orbital that ωB97X-D3(BJ)'s ion lacks is moved to ωB97M-V's vertical ionisation energy, as is any that lies above that, and the others keep Hartree–Fock's energies, which are often too deep. The rates depend strongly on those levels, so they're rougher than the peak. It's the total over all the ions that a collision gives, but leaves out excitation followed by autoionisation. Orbitals of like energies are listed together. Atoms beyond Ne have that basis uncontracted, and SBKJC core potentials, after Huo and Kim (Chem. Phys. Lett. 319, 576). Ionisation from those cores is left out.", "on_G₀W₀'s_levels": "The same sum, on ωB97X-D3(BJ)'s orbitals in that basis, with their binding energies from PySCF's G₀W₀ (density-fitted, by analytic continuation), and with no level moved. Each estimates a band of the photoelectron spectrum, without spin–orbit coupling, though beyond about 20 eV a real band often breaks up into satellites. Levels that DFT puts deeper than 40 eV only keep DFT's energies, and are marked so. A level's make-up is Löwdin's, in the free atoms' orbitals.", "dipole_and_polarisability": "ωB97M-V without its VV10 term, in PySCF, with all electrons in x2c-TZVPPall and diffuse functions. The polarisability is the electronic part alone, from the dipole in small static fields."}, "checks_against_measurements": ["On 1 measured peak cross section of a transition metal's compound, BEB on Hartree–Fock's levels is off by 0.30 Å² (2.0%), but that is too few to judge. BEB on G₀W₀'s levels is off by 9.7%.", "The rates, and the cross sections away from the peak, aren't checked.", "On 23 measured first photoelectron bands of transition metals' compounds (mostly closed shells), G₀W₀ is off by a mean of 0.25 eV (2.6%) and at most 0.7 eV, which passes the limit of 5% that was set beforehand. Their deeper levels aren't checked.", "On 16 measured polarisabilities (of hydrides, halides, three metallocenes and OsO4), ωB97M-V is off by a mean of 0.31 Å³ (3.6%), which passes the limit of 6% that was set beforehand, as do its trends. It had no case like this one, so this counts as unchecked."], "vertical_ionisation_energy_eV": {"ωB97M-V": 7.62, "PBE0-D3(BJ)": 7.84, "r²SCAN-D4": 7.91, "B2GP-PLYP-D3(BJ)": 7.98, "CCSD(T)": 7.83}, "Hartree–Fock_orbitals_[binding_eV,kinetic_eV,electrons]": [[8.2, 45.2, 2, "moved to the ionisation energy"], [8.5, 46.3, 2], [8.8, 43.5, 2], [11.9, 32.1, 2], [14.7, 29.1, 2], [15.9, 52.2, 4], [16.3, 50.5, 6], [16.8, 48.5, 4], [17.1, 43.1, 2], [17.3, 49.2, 4], [18.3, 25.3, 2], [20.9, 67.7, 4], [21.6, 66.4, 2], [22.7, 33.7, 2], [28.9, 39.1, 2], [39.7, 76.6, 4], [40.5, 77.3, 2], [49.8, 49.0, 6], [80.8, 32.5, 2], [308.0, 436.1, 10], [561.1, 794.4, 6]], "BEB_cross_section_Å²": {"8 eV": 0.0735, "10 eV": 0.893, "12 eV": 1.88, "15 eV": 3.38, "20 eV": 6.53, "30 eV": 12.1, "50 eV": 17.0, "70 eV": 18.4, "100 eV": 18.3, "200 eV": 15.1, "500 eV": 9.17, "1000 eV": 5.63}, "its_peak": {"eV": 82, "Å²": 18.6}, "BEB_rate_coefficient_for_Maxwellian_electrons_m³_per_s": {"kT = 2 eV": {"value": 9.8e-16, "with_the_methods'_highest_and_lowest_ionisation_energies": [8.8e-16, 9.8e-16]}, "kT = 3 eV": {"value": 5.5e-15, "with_the_methods'_highest_and_lowest_ionisation_energies": [5.1e-15, 5.5e-15]}, "kT = 5 eV": {"value": 2.8e-14, "with_the_methods'_highest_and_lowest_ionisation_energies": [2.7e-14, 2.8e-14]}, "kT = 10 eV": {"value": 1.3e-13, "with_the_methods'_highest_and_lowest_ionisation_energies": [1.3e-13, 1.3e-13]}}, "on_G₀W₀'s_levels": {"G₀W₀_levels_[binding_eV,kinetic_eV,electrons,make-up]": [[7.6, 48.0, 2, "65% Mo 4d, 20% O 2p"], [7.8, 49.2, 2, "67% Mo 4d, 21% O 2p"], [8.3, 45.3, 2, "61% Mo 4d, 20% C 2p"], [11.1, 34.5, 2, "83% C 2p"], [13.5, 30.0, 2, "50% C 2p, 45% H 1s"], [14.0, 51.6, 2, "30% C 2p, 27% O 2p"], [14.0, 54.8, 2, "43% O 2p, 22% C 2p"], [14.5, 52.0, 6, "57% O 2p, 32% C 2p"], [14.8, 47.4, 2, "39% C 2p, 36% O 2p"], [15.0, 50.1, 2, "53% O 2p, 33% C 2p"], [15.3, 45.4, 2, "41% C 2p, 35% O 2p"], [15.4, 49.4, 4, "52% O 2p, 34% C 2p"], [16.6, 25.8, 2, "64% C 2p, 27% H 1s"], [17.9, 67.5, 4, "48% O 2p, 22% C 2s"], [18.4, 64.8, 2, "44% O 2p, 24% C 2s"], [20.0, 34.4, 2, "35% C 2s, 34% H 1s"], [24.8, 39.8, 2, "63% C 2s, 21% H 1s"], [33.4, 77.8, 4, "58% O 2s"], [34.1, 78.5, 2, "58% O 2s"], [44.5, 49.3, 6, "96% Mo 4p", "DFT's"], [71.5, 32.9, 2, "93% Mo 4s", "DFT's"], [281.6, 435.4, 10, "99% C 1s", "DFT's"], [524.4, 793.7, 6, "100% O 1s", "DFT's"]], "BEB_cross_section_Å²": {"8 eV": 0.0913, "10 eV": 1.12, "12 eV": 2.23, "15 eV": 4.01, "20 eV": 8.37, "30 eV": 14.8, "50 eV": 20.1, "70 eV": 21.5, "100 eV": 21.2, "200 eV": 17.3, "500 eV": 10.4, "1000 eV": 6.36}, "its_peak": {"eV": 78, "Å²": 21.6}, "BEB_rate_coefficient_for_Maxwellian_electrons_m³_per_s": {"kT = 2 eV": 1.2e-15, "kT = 3 eV": 6.8e-15, "kT = 5 eV": 3.5e-14, "kT = 10 eV": 1.6e-13}, "agreement": "Its first level, at 7.64 eV, is within 1% of ωB97M-V's vertical ionisation energy. Its peak is 16% above that on Hartree–Fock's levels, and its rate at kT = 3 eV is 24% above theirs."}, "in_ωB97M-V": {"dipole_moment_D": 4.88, "mean_polarisability_Å³": 17.7}, "atoms_in_ωB97X-D3(BJ)_Å": "Mo 0.000 0.000 0.000; C 1.566 -1.758 -0.146; C 1.513 -1.017 -1.321; H 1.021 -2.701 -0.048; H 2.378 -1.606 0.571; H 2.298 -0.273 -1.527; H 0.957 -1.383 -2.192; C -1.492 -1.195 -0.039; O -2.360 -1.960 -0.066; C -1.234 1.439 0.684; O -1.947 2.231 1.109; C 0.259 -0.545 1.834; O 0.398 -0.890 2.926", "run_times": ["ωB97X-D3(BJ) relaxations of a neutral species, with its vibrations, and its single points in four functionals and with spin–orbit coupling, and its ions at that structure, its Hartree–Fock orbitals and its dipole in small fields, in PySCF (13 atoms): 1,523 s on 8 vCPUs (AMD EPYC).", "ωB97X-D3(BJ) single points of a neutral and its cation, with the neutral's Hartree–Fock orbitals and G0W0 levels, in PySCF (13 atoms): 136 s on 8 vCPUs (AMD EPYC)."]}